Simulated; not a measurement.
{"material": "amorphous SiO₂/largely crystalline HfO₂ with an oxide layer of 50% La and 50% Na, at 10.9×10¹⁴ cations/cm²", "family": "thinner and thicker dipole layers between amorphous silica and largely crystalline hafnia", "design": {"dopant": "Na", "codopant": "La", "share": 50, "cations": 12}, "added_cations_1e14_per_cm2": {"La": 5.44, "Na": 5.44}, "method": "Learned potentials made this structure. NEP89 quenched the two films, and PET-MAD relaxed them, and then, with every mass set to 25 u, melted the middle of the stack at 5000 K, held it at 3200 K for 4.5 ps, cooled it to 1400 K in 9 ps and then to 100 K, and relaxed it. r²SCAN at 500 eV (PAW, Γ point, dipole correction) then relaxed it for up to 12 steps, towards 0.12 eV/Å. Atoms tagged 0 stayed where the potentials put them, and those tagged 2 moved as one body. The undoped stacks' and crystalline oxides' values were calculated beforehand in the DFT code, with the same PAW files. A threshold shift is the vacuum step of a blank, which is the same stack with a layer of HfO₂, less this stack's. The blank's layer has as many cations as this one. What HSE06 adds to the blank is taken from a blank with eight. No cell was tested for whether bonds still join the silica to the hafnia.", "check_against_measurements": "At this dose the method failed its check. With La, Al and Y, mean shifts from the blank were 0.37 V off, where predicting no shift gives 0.29, though the three came out in the measured order. From the stack with no layer, which wasn't the check's zero, they were 0.20 V off. The measured values were interpolated or scaled from other doses, and the other elements and quantities are unchecked at this one. Measured with La alone, in other stacks: −55 mV for each 10¹⁴/cm² (Suarez-Segovia et al., IEEE Electron Device Letters), and −0.35 V from a cap of unknown dose (Sato et al., VLSI Symposium 2008). No measured shift was compared for Na.", "limits": "There is no silicon channel, gate metal or fixed charge, and the layer was put at the interface by hand. The potentials have no explicit long-range electrostatics. PET-MAD's energies favour large dipoles more than r²SCAN's do, so it probably exaggerates differences between layers. The slab's free faces can set its gap. The melt's height is fixed by an assumed volume for each oxide, which the added thickness mostly repeats.", "note": "This is one small glass. Its step scatters from glass to glass by 0.6 to 1.2 V, depending on the layer, so only the mean of many is a prediction. A state's shares are as the DFT code divides it among the atoms, and another division would give other shares.", "zero_of_the_shifts": "The blank only adds HfO₂ to HfO₂, which should shift nothing, yet its vacuum step lies 0.41 ± 0.05 V from that of the stack with no layer, for an unknown cause. So the zero of these shifts is unsure by about that much, and those from the blank were mostly more negative than the measured ones.", "threshold_shift_of_all_cells_V": {"mean": -1.613, "standard_error": 0.081, "cells": 126, "mean_from_the_stack_with_no_layer": -1.198}, "r2SCAN": {"vacuum_step_hafnia_less_silica_eV": 0.474, "slab_gap_eV": 3.448, "highest_filled_state_shares": {"O": 0.94, "Si": 0.0, "Hf": 0.05, "La": 0.0, "Na": 0.01}, "lowest_empty_state_shares": {"O": 0.55, "Si": 0.08, "Hf": 0.04, "La": 0.29, "Na": 0.04}, "threshold_shift_V": -2.251, "largest_force_left_eV_per_angstrom": 0.115, "dopants": {"La": {"effective_coordination_number": 5.43, "oxygen_bond_angstrom": 2.428, "share_of_its_oxygens_on_Si": 0.24, "share_of_its_oxygens_on_Hf": 0.76}, "Na": {"effective_coordination_number": 4.35, "oxygen_bond_angstrom": 2.347, "share_of_its_oxygens_on_Si": 0.25, "share_of_its_oxygens_on_Hf": 0.71}}, "Si_O_Si_bridges": 45, "oxygens_on_one_Si": 6, "O_O_bonds": 0}, "structure_from_the_learned_potentials": {"cell_angstrom": [10.5, 10.5, 30.0], "elements": "O Si O Si O O O O O O Si O Si O O O O Si O Si O O O Si O O Si O O O O Si Si Si O O Si O Si O O O O O O O Si Si Si O Si O Si Si O Si O O O O Si O Si Si O O O O O O Si O O Hf O O O O O O O Hf O O Hf O O Hf Hf Hf Hf O O O O O Hf O O O O O Hf O Hf Hf Hf O Hf O Hf Hf O O O Hf O Hf Hf O O O O Hf O O O O O O Hf O O Hf O O Hf O O Hf Hf O O O La Na La O Na O O La O Na La O La O O Na Na O O O O O Na La", "tags": "100011000101101101011011100110011111000111001110001001111000010000000100112112122211122211122211212112212121122112112112212212222112221121122211111111111111111111111111", "positions_angstrom": [[1.048, 2.864, 10.437], [8.499, 0.38, 6.442], [6.005, 5.307, 8.035], [9.253, 5.872, 6.977], [6.819, 1.031, 9.797], [7.059, 3.633, 9.786], [2.183, 1.842, 8.223], [8.112, 10.235, 7.886], [0.698, 2.908, 6.303], [6.2, 9.061, 9.417], [9.8, 2.844, 7.15], [10.092, 6.028, 10.62], [0.971, 1.722, 9.312], [5.594, 0.103, 7.416], [1.404, 4.659, 12.197], [8.255, 2.463, 11.79], [1.512, 9.627, 7.892], [6.515, 8.322, 10.857], [10.091, 1.973, 8.486], [9.327, 7.243, 9.822], [4.465, 4.098, 9.888], [7.318, 10.379, 5.43], [6.458, 9.392, 12.046], [1.614, 3.052, 11.938], [5.648, 2.528, 11.658], [7.854, 5.862, 6.145], [1.434, 7.113, 6.128], [2.025, 8.715, 14.506], [2.523, 8.578, 9.883], [1.994, 0.681, 5.863], [9.397, 4.352, 7.516], [1.798, 7.955, 13.135], [1.145, 9.269, 10.48], [8.326, 3.553, 13.069], [0.52, 6.909, 12.999], [5.46, 7.167, 13.791], [5.011, 2.874, 6.227], [5.503, 6.865, 5.927], [4.252, 7.87, 5.935], [7.962, 7.574, 10.611], [3.114, 7.228, 12.522], [1.004, 0.357, 10.193], [9.069, 6.907, 8.241], [4.816, 9.271, 5.219], [10.316, 8.53, 9.953], [1.042, 2.202, 13.141], [4.484, 3.707, 11.457], [2.5, 8.381, 8.283], [2.096, 2.129, 6.619], [8.59, 2.023, 6.42], [4.661, 6.677, 12.511], [5.71, 4.23, 5.646], [5.738, 3.947, 8.911], [0.097, 5.631, 12.1], [4.55, 5.0, 12.408], [7.024, 2.327, 10.742], [9.453, 4.729, 12.851], [1.685, 7.072, 7.748], [0.053, 6.23, 6.009], [9.991, 10.393, 6.136], [1.025, 9.971, 6.362], [3.229, 2.792, 11.885], [6.66, 10.376, 8.598], [6.28, 5.552, 6.434], [3.852, 8.416, 7.402], [5.303, 1.534, 5.345], [3.381, 3.003, 6.193], [5.571, 2.79, 7.772], [1.128, 8.597, 5.533], [6.943, 4.144, 13.51], [5.718, 0.02, 5.793], [2.946, 6.941, 5.442], [3.148, 8.088, 19.156], [8.238, 4.187, 17.711], [6.434, 9.08, 22.961], [4.192, 2.292, 16.6], [1.066, 10.189, 20.975], [6.431, 3.834, 22.962], [9.948, 10.297, 18.775], [8.184, 3.507, 24.773], [8.184, 8.759, 24.774], [4.682, 4.948, 23.256], [4.407, 9.834, 16.904], [6.725, 1.108, 16.011], [9.75, 0.717, 20.618], [9.932, 9.082, 22.958], [1.19, 1.065, 24.721], [8.182, 10.196, 23.248], [0.543, 1.718, 17.927], [8.787, 1.208, 15.652], [5.436, 0.951, 17.55], [9.936, 1.107, 22.767], [4.684, 1.065, 24.72], [2.93, 3.835, 22.963], [5.367, 2.037, 19.275], [1.17, 3.472, 17.275], [4.684, 10.195, 23.249], [0.308, 1.111, 15.869], [1.181, 3.505, 24.781], [9.782, 5.128, 19.026], [4.581, 6.249, 17.016], [6.433, 6.358, 22.771], [2.932, 7.611, 24.352], [8.395, 7.479, 20.201], [2.932, 2.358, 24.348], [2.723, 6.389, 20.558], [9.933, 2.361, 24.349], [1.173, 5.127, 21.184], [0.811, 5.707, 17.611], [1.178, 8.758, 24.775], [1.183, 4.946, 23.255], [9.957, 6.356, 20.662], [4.563, 0.6, 14.164], [2.935, 1.112, 22.76], [6.733, 10.331, 18.653], [1.333, 9.11, 19.203], [4.678, 3.505, 24.776], [6.642, 6.343, 20.552], [4.846, 7.993, 17.777], [9.936, 3.83, 22.962], [8.176, 1.068, 24.718], [8.227, 5.126, 21.234], [1.189, 6.318, 24.724], [1.181, 10.198, 23.247], [8.536, 10.093, 14.623], [2.937, 6.361, 22.768], [2.931, 9.086, 22.966], [9.932, 6.357, 22.771], [8.184, 6.317, 24.726], [1.537, 5.692, 15.811], [6.502, 0.606, 20.52], [6.431, 1.108, 22.762], [4.684, 8.755, 24.774], [6.434, 7.609, 24.353], [1.058, 7.603, 20.649], [4.812, 10.382, 21.157], [9.933, 7.614, 24.35], [6.786, 5.002, 19.031], [4.678, 5.499, 20.89], [6.431, 2.36, 24.346], [8.185, 4.947, 23.253], [4.683, 6.315, 24.73], [8.139, 10.039, 21.15], [2.446, 5.428, 18.838], [8.257, 8.596, 18.209], [6.444, 6.027, 15.454], [6.276, 9.353, 14.485], [0.527, 2.099, 19.848], [10.188, 0.296, 12.952], [1.988, 0.242, 18.027], [6.6, 8.174, 16.606], [5.472, 2.733, 14.7], [1.313, 9.179, 12.086], [4.562, 0.345, 11.887], [4.546, 4.327, 18.091], [9.431, 5.111, 16.459], [2.622, 0.145, 15.544], [8.152, 1.994, 20.417], [6.006, 7.753, 19.328], [6.584, 3.468, 20.724], [9.817, 3.577, 20.72], [5.386, 7.158, 11.114], [0.306, 7.674, 18.094], [9.005, 2.314, 17.472], [8.906, 2.634, 14.297], [6.596, 3.942, 16.572], [2.917, 1.201, 20.561], [0.593, 3.898, 15.036]]}, "structure_after_r2SCAN": {"cell_angstrom": [10.5, 10.5, 30.0], "elements": "O Si O Si O O O O O O Si O Si O O O O Si O Si O O O Si O O Si O O O O Si Si Si O O Si O Si O O O O O O O Si Si Si O Si O Si Si O Si O O O O Si O Si Si O O O O O O Si O O Hf O O O O O O O Hf O O Hf O O Hf Hf Hf Hf O O O O O Hf O O O O O Hf O Hf Hf Hf O Hf O Hf Hf O O O Hf O Hf Hf O O O O Hf O O O O O O Hf O O Hf O O Hf O O Hf Hf O O O La Na La O Na O O La O Na La O La O O Na Na O O O O O Na La", "tags": "100011000101101101011011100110011111000111001110001001111000010000000100112112122211122211122211212112212121122112112112212212222112221121122211111111111111111111111111", "positions_angstrom": [[1.056, 2.84, 10.409], [8.499, 0.38, 6.442], [6.005, 5.307, 8.035], [9.253, 5.872, 6.977], [6.826, 1.034, 9.766], [7.062, 3.632, 9.774], [2.183, 1.842, 8.223], [8.112, 10.235, 7.886], [0.698, 2.908, 6.303], [6.203, 9.057, 9.409], [9.8, 2.844, 7.15], [10.027, 5.928, 10.629], [0.967, 1.689, 9.309], [5.594, 0.103, 7.416], [1.385, 4.589, 12.19], [8.26, 2.419, 11.756], [1.512, 9.627, 7.892], [6.505, 8.293, 10.849], [10.091, 1.973, 8.486], [9.321, 7.185, 9.844], [4.459, 4.069, 9.874], [7.318, 10.379, 5.43], [6.47, 9.34, 12.048], [1.617, 2.992, 11.913], [5.645, 2.486, 11.616], [7.854, 5.862, 6.145], [1.434, 7.113, 6.128], [1.976, 8.552, 14.508], [2.531, 8.573, 9.875], [1.994, 0.681, 5.863], [9.397, 4.352, 7.516], [1.771, 7.85, 13.113], [1.144, 9.23, 10.494], [8.314, 3.435, 13.092], [0.471, 6.845, 12.955], [5.422, 7.069, 13.777], [5.011, 2.874, 6.227], [5.503, 6.865, 5.927], [4.252, 7.87, 5.935], [7.946, 7.538, 10.59], [3.083, 7.147, 12.466], [0.987, 0.312, 10.168], [9.069, 6.907, 8.241], [4.816, 9.271, 5.219], [10.34, 8.45, 9.97], [1.047, 2.079, 13.064], [4.484, 3.66, 11.445], [2.5, 8.381, 8.283], [2.096, 2.129, 6.619], [8.59, 2.023, 6.42], [4.638, 6.62, 12.476], [5.71, 4.23, 5.646], [5.738, 3.947, 8.911], [0.059, 5.532, 12.115], [4.547, 4.957, 12.369], [7.028, 2.318, 10.724], [9.453, 4.601, 12.886], [1.685, 7.072, 7.748], [0.053, 6.23, 6.009], [9.991, 10.393, 6.136], [1.025, 9.971, 6.362], [3.23, 2.746, 11.86], [6.66, 10.376, 8.598], [6.28, 5.552, 6.434], [3.852, 8.416, 7.402], [5.303, 1.534, 5.345], [3.381, 3.003, 6.193], [5.571, 2.79, 7.772], [1.128, 8.597, 5.533], [6.934, 4.033, 13.534], [5.718, 0.02, 5.793], [2.946, 6.941, 5.442], [3.218, 7.741, 19.098], [8.304, 3.857, 17.709], [6.511, 8.642, 22.928], [4.233, 1.987, 16.638], [1.14, 9.785, 20.924], [6.508, 3.395, 22.929], [10.004, 9.944, 18.725], [8.261, 3.069, 24.74], [8.261, 8.32, 24.741], [4.759, 4.509, 23.223], [4.5, 9.52, 16.839], [6.771, 0.836, 15.997], [9.819, 0.32, 20.6], [10.01, 8.643, 22.924], [1.267, 0.626, 24.688], [8.259, 9.758, 23.214], [0.585, 1.369, 17.914], [8.814, 0.977, 15.626], [5.5, 0.63, 17.556], [10.013, 0.668, 22.733], [4.761, 0.626, 24.687], [3.007, 3.396, 22.93], [5.438, 1.687, 19.288], [1.197, 3.144, 17.272], [4.761, 9.757, 23.215], [0.353, 0.911, 15.776], [1.258, 3.067, 24.748], [9.851, 4.742, 19.002], [4.667, 5.927, 16.996], [6.51, 5.919, 22.738], [3.009, 7.173, 24.319], [8.472, 7.081, 20.185], [3.009, 1.92, 24.315], [2.789, 6.01, 20.545], [10.01, 1.922, 24.316], [1.254, 4.732, 21.139], [0.881, 5.335, 17.601], [1.256, 8.32, 24.742], [1.26, 4.507, 23.222], [10.036, 5.968, 20.651], [4.593, 0.434, 14.147], [3.012, 0.673, 22.727], [6.772, 9.971, 18.613], [1.401, 8.726, 19.166], [4.756, 3.067, 24.743], [6.726, 5.973, 20.543], [4.926, 7.664, 17.749], [10.013, 3.392, 22.929], [8.253, 0.63, 24.685], [8.3, 4.724, 21.199], [1.266, 5.879, 24.691], [1.259, 9.759, 23.214], [8.595, 9.867, 14.609], [3.014, 5.923, 22.735], [3.008, 8.647, 22.933], [10.01, 5.918, 22.738], [8.262, 5.878, 24.693], [1.587, 5.37, 15.788], [6.57, 0.217, 20.509], [6.508, 0.669, 22.729], [4.761, 8.316, 24.741], [6.511, 7.17, 24.32], [1.136, 7.22, 20.619], [4.895, 9.938, 21.113], [10.01, 7.175, 24.317], [6.872, 4.636, 19.016], [4.751, 5.105, 20.812], [6.508, 1.921, 24.313], [8.262, 4.508, 23.22], [4.76, 5.876, 24.697], [8.209, 9.631, 21.096], [2.527, 5.082, 18.807], [8.334, 8.224, 18.201], [6.47, 5.766, 15.383], [6.325, 9.15, 14.531], [0.601, 1.712, 19.823], [10.304, 0.125, 13.103], [2.03, -0.105, 17.964], [6.688, 7.867, 16.554], [5.521, 2.51, 14.754], [1.326, 9.12, 12.09], [4.619, 0.267, 11.908], [4.625, 4.0, 18.142], [9.473, 4.781, 16.438], [2.706, -0.062, 15.56], [8.238, 1.606, 20.414], [6.089, 7.356, 19.277], [6.671, 3.084, 20.696], [9.899, 3.194, 20.689], [5.368, 7.132, 11.09], [0.338, 7.291, 18.102], [9.041, 1.969, 17.476], [8.859, 2.424, 14.262], [6.663, 3.617, 16.56], [3.016, 0.771, 20.532], [0.604, 3.594, 15.023]]}, "run_times": ["melt and quench of 2 cells with the learned potential PET-MAD, 64 runs (168 atoms): 3,001 to 10,819 s each on 4 vCPUs (AMD EPYC, Intel Xeon).", "r²SCAN relaxation, 126 runs (168 atoms): 140 to 1,086 s each on 16 vCPUs (AMD EPYC, Intel Xeon).", "HSE06 single point, 4 runs (168 atoms): 629 to 934 s each on 16 vCPUs (AMD EPYC, Intel Xeon)."]}